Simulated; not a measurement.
{"material": "amorphous DyInO₃ on Si", "family": "amorphous insulators on silicon, germanium and other cubic channels", "design": {"channel": "Si", "host": "In", "guest": "Dy", "share": 0.5, "nitrogen": 0}, "what": "one periodic stack of amorphous DyInO₃ and Si(001), with two interfaces", "formula": "Dy23In23O85Si88", "method": "A stack is periodic, with two abrupt interfaces on Si(001), and has no native oxide, interlayer, hydrogen or fixed charge. The insulator has just enough extra anions to take the electrons of the faces' cut bonds. The insulator was melted and quenched between the faces by the learned potential PET-MAD, with every mass set to 25 u, under restraints that keep the channel whole, its back bonds free of anions, the anions apart and the film unpolarised. Then r²SCAN relaxed it for up to about eight steps at one k-point, with the channel's inner planes held, and lined up the two sides by the potentials at their atoms. The insulator's edges are medians over 6 cells of the glass alone, which PET-MAD quenched and r²SCAN relaxed. They are from PBE0 with 1/ε∞ of exact exchange, in one snapshot of PET-MAD's zero-point and 300 K vibrations. The channel's edges are HSE06's at r²SCAN's lattice, with the valence edge raised as spin–orbit coupling raises r²SCAN's. The code is our DFT code, but for the channel's lattice and spin–orbit shift and the glass's ε∞, which are VASP's.", "check_against_measurements": {"summary": "This method failed its check, against internal photoemission from one group on 12 channels and photoemission from seven groups on silicon. Between channels, a change in the insulator's conduction edge over the channel's valence edge was 0.68 eV off (root mean square), where 0.5 was allowed and predicting no change gives 0.70. A change of insulator was 0.69 eV off for electrons, against 0.64, and 0.87 for holes, against 0.92. Without silica, both were about twice as far off as predicting no change. Against internal photoemission, the conduction edges of insulators other than silica lay 0.5 eV too low on silicon, on average, and 0.5 eV too high on germanium. Barriers for holes were 0.7 eV too high on average, and Al₂O₃'s and HfO₂'s on silicon 0.9 to 2.3 eV too high. Nine of the alloy channels weren't compared, SiGe among them. The channel's gap, which the barrier for electrons subtracts, is unchecked, as are the density, the permittivity and the bonds.", "properties": {}}, "known_limit": "Where our DFT code holds a lanthanide's 4f shell in the core, it uses pslibrary's PAW files with an added f projector. That projector was set by agreement with VASP, so a repeat in VASP isn't wholly independent.", "caveats": ["The potential feels no long-range field, and it sets where the ions near the interface end up, and so the interface's dipole. Melting eight pairs again in r²SCAN moved their mean barriers by up to 0.7 eV, and the standard errors leave that out.", "A stack has a gap if r²SCAN gives it over 0.3 eV at its one k-point. The others are averaged in, and the mean is unsound if they are the majority.", "The learned potential treated Dy as Y. DFT has Dy with its 4f shell in the core, so the edges leave out any 4f levels.", "By our own rule, a cell is partly crystallised if its cations' strongest Bragg peak is over half a perfect crystal's. Glassy ones have 0.15 to 0.4 of it, and some lie between.", "The hybrid's gaps of these glasses can miss those of real films by about 2 eV either way. Silica's is 9.9 eV against a measured 8.9 (Afanas'ev and Stesmans, 2000)."], "against_photoemission": "This very pair wasn't compared. This design may miss by another amount.", "this_stack": {"electron_barrier_ev": -0.251, "hole_barrier_ev": 2.969, "r2scan_gap_at_one_k_point_ev": 0.041}, "mean_of_all_stacks": {"electron_barrier_ev": -0.153, "hole_barrier_ev": 2.871, "percent_with_a_gap": 60.0}, "partly_crystallised": false, "strongest_bragg_peak_of_the_cations": 0.365, "mean_atom_of_the_channel_faces": {"bonds_to_insulator_anions": 2.062, "bonds_to_insulator_cations": 0.0, "bonds_along_the_face": 0.0, "share_with_under_four_bonds": 0.0}, "largest_force_left_ev_angstrom": 0.12, "quench_ps": 13.8, "structure_from_learned_potential": {"lattice_angstrom": [[10.88, 0.0, 0.0], [0.0, 10.88, 0.0], [0.0, 0.0, 32.604]], "sites_fractional": [["Si", 0.0217, 0.0318, 0.4139], ["Si", 0.2364, 0.2373, 0.4133], ["Si", 0.0153, 0.5223, 0.4173], ["Si", 0.2208, 0.7366, 0.4143], ["Si", 0.526, 0.0152, 0.4184], ["Si", 0.7402, 0.2219, 0.4193], ["Si", 0.5145, 0.535, 0.4244], ["Si", 0.7389, 0.7307, 0.4198], ["Si", 0.124, 0.3802, 0.3745], ["Si", 0.3807, 0.122, 0.3758], ["Si", 0.1178, 0.8778, 0.3731], ["Si", 0.3759, 0.6303, 0.377], ["Si", 0.624, 0.3782, 0.3826], ["Si", 0.8738, 0.1275, 0.3722], ["Si", 0.6308, 0.8727, 0.3764], ["Si", 0.8717, 0.6232, 0.3747], ["Si", 0.0007, 0.2544, 0.3329], ["Si", 0.2524, 1.0, 0.3337], ["Si", 0.9946, 0.7495, 0.333], ["Si", 0.2537, 0.5025, 0.3342], ["Si", 0.503, 0.2545, 0.3359], ["Si", 0.7506, 0.9972, 0.3331], ["Si", 0.501, 0.7526, 0.3345], ["Si", 0.7463, 0.4953, 0.3353], ["Si", 0.125, 0.125, 0.292], ["Si", 0.375, 0.375, 0.292], ["Si", 0.125, 0.625, 0.292], ["Si", 0.375, 0.875, 0.292], ["Si", 0.625, 0.125, 0.292], ["Si", 0.875, 0.375, 0.292], ["Si", 0.625, 0.625, 0.292], ["Si", 0.875, 0.875, 0.292], ["Si", 0.0, 0.0, 0.2503], ["Si", 0.25, 0.25, 0.2503], ["Si", 0.0, 0.5, 0.2503], ["Si", 0.25, 0.75, 0.2503], ["Si", 0.5, 0.0, 0.2503], ["Si", 0.75, 0.25, 0.2503], ["Si", 0.5, 0.5, 0.2503], ["Si", 0.75, 0.75, 0.2503], ["Si", 0.125, 0.375, 0.2086], ["Si", 0.375, 0.125, 0.2086], ["Si", 0.125, 0.875, 0.2086], ["Si", 0.375, 0.625, 0.2086], ["Si", 0.625, 0.375, 0.2086], ["Si", 0.875, 0.125, 0.2086], ["Si", 0.625, 0.875, 0.2086], ["Si", 0.875, 0.625, 0.2086], ["Si", 0.0, 0.25, 0.1668], ["Si", 0.25, 0.0, 0.1668], ["Si", 0.0, 0.75, 0.1668], ["Si", 0.25, 0.5, 0.1668], ["Si", 0.5, 0.25, 0.1668], ["Si", 0.75, 0.0, 0.1668], ["Si", 0.5, 0.75, 0.1668], ["Si", 0.75, 0.5, 0.1668], ["Si", 0.125, 0.125, 0.1251], ["Si", 0.375, 0.375, 0.1251], ["Si", 0.125, 0.625, 0.1251], ["Si", 0.375, 0.875, 0.1251], ["Si", 0.625, 0.125, 0.1251], ["Si", 0.875, 0.375, 0.1251], ["Si", 0.625, 0.625, 0.1251], ["Si", 0.875, 0.875, 0.1251], ["Si", 0.9948, 0.0051, 0.0812], ["Si", 0.2551, 0.2497, 0.0824], ["Si", 0.9978, 0.4989, 0.0824], ["Si", 0.2448, 0.7544, 0.0805], ["Si", 0.5037, 0.9939, 0.0819], ["Si", 0.7549, 0.2505, 0.0808], ["Si", 0.4957, 0.4984, 0.0821], ["Si", 0.7503, 0.7535, 0.0815], ["Si", 0.1293, 0.3777, 0.0408], ["Si", 0.386, 0.1253, 0.0407], ["Si", 0.1199, 0.8889, 0.0369], ["Si", 0.371, 0.6266, 0.0394], ["Si", 0.6198, 0.3692, 0.0403], ["Si", 0.8819, 0.1317, 0.0341], ["Si", 0.6274, 0.8734, 0.0358], ["Si", 0.8685, 0.6209, 0.0399], ["Si", 0.0424, 0.2418, 0.9931], ["Si", 0.2436, 0.0246, 0.0], ["Si", 0.9894, 0.6912, 0.9847], ["Si", 0.2256, 0.522, 0.9971], ["Si", 0.5286, 0.2229, 0.9956], ["Si", 0.7367, 0.0192, 0.994], ["Si", 0.5149, 0.7228, 0.9956], ["Si", 0.7223, 0.5128, 0.0006], ["O", 0.2117, 0.0929, 0.7282], ["In", 0.3063, 0.9003, 0.5057], ["Dy", 0.4008, 0.1219, 0.5939], ["O", 0.4533, 0.5124, 0.4688], ["Dy", 0.3051, 0.384, 0.5128], ["Dy", 0.448, 0.5528, 0.9197], ["O", 0.8075, 0.2557, 0.549], ["O", 0.0251, 0.7785, 0.6179], ["O", 0.568, 0.4246, 0.6302], ["Dy", 0.8027, 0.9218, 0.7591], ["In", 0.844, 0.4123, 0.8156], ["O", 0.8129, 0.0197, 0.6254], ["O", 0.6119, 0.6079, 0.9797], ["O", 0.3858, 0.0565, 0.5302], ["O", 0.9409, 0.7415, 0.7588], ["O", 0.8201, 0.359, 0.8796], ["O", 0.6574, 0.3676, 0.8084], ["O", 0.6271, 0.6353, 0.4346], ["O", 0.4857, 0.2972, 0.7224], ["In", 0.9843, 0.2646, 0.8891], ["Dy", 0.2387, 0.8983, 0.761], ["O", 0.6323, 0.1217, 0.9808], ["In", 0.7854, 0.6256, 0.7417], ["Dy", 0.3728, 0.4827, 0.6048], ["O", 0.0374, 0.8366, 0.9934], ["O", 0.6204, 0.5402, 0.7202], ["O", 0.0553, 0.2891, 0.6966], ["O", 0.1745, 0.2338, 0.8696], ["In", 0.6087, 0.2718, 0.6654], ["O", 0.2512, 0.811, 0.4547], ["In", 0.1459, 0.0347, 0.8629], ["O", 0.6502, 0.109, 0.6954], ["O", 0.0836, 0.5881, 0.7], ["O", 0.4804, 0.4202, 0.5456], ["Dy", 0.6359, 0.5997, 0.6545], ["O", 0.0574, 0.2999, 0.5234], ["In", 0.418, 0.8017, 0.6007], ["O", 0.6187, 0.5162, 0.8892], ["O", 0.5394, 0.7667, 0.6714], ["O", 0.7987, 0.4607, 0.9622], ["Dy", 0.9769, 0.7678, 0.6834], ["O", 0.2468, 0.5398, 0.5491], ["O", 0.4677, 0.2756, 0.9538], ["In", 0.5651, 0.9724, 0.5214], ["Dy", 0.5476, 0.6044, 0.5257], ["O", 0.9103, 0.5854, 0.8423], ["O", 0.3282, 0.9854, 0.8741], ["Dy", 0.9025, 0.1444, 0.6721], ["O", 0.6496, 0.0404, 0.7885], ["O", 0.279, 0.6758, 0.6196], ["O", 0.405, 0.1694, 0.7997], ["O", 0.8184, 0.2499, 0.4596], ["O", 0.6185, 0.1432, 0.8687], ["O", 0.0485, 0.1399, 0.6199], ["O", 0.3053, 0.465, 0.6694], ["In", 0.3492, 0.6733, 0.8147], ["In", 0.745, 0.079, 0.5706], ["O", 0.0449, 0.3088, 0.9475], ["Dy", 0.9906, 0.7706, 0.8297], ["O", 0.0194, 0.4639, 0.6023], ["O", 0.3988, 0.362, 0.8792], ["O", 0.9562, 0.4791, 0.4591], ["O", 0.1798, 0.3585, 0.7735], ["Dy", 0.2669, 0.2955, 0.7025], ["Dy", 0.8094, 0.553, 0.9054], ["O", 0.8537, 0.912, 0.8262], ["O", 0.4138, 0.8504, 0.7984], ["O", 0.8323, 0.6113, 0.6755], ["Dy", 0.087, 0.5491, 0.7644], ["In", 0.1109, 0.6435, 0.5802], ["O", 0.914, 0.0796, 0.7355], ["O", 0.8019, 0.3148, 0.6607], ["O", 0.5243, 0.6369, 0.594], ["Dy", 0.0579, 0.1749, 0.7649], ["O", 0.7929, 0.9608, 0.9521], ["In", 0.3052, 0.3244, 0.823], ["O", 0.289, 0.2953, 0.454], ["Dy", 0.6528, 0.9419, 0.6588], ["Dy", 0.9543, 0.4453, 0.669], ["O", 0.6711, 0.7624, 0.7641], ["Dy", 0.0676, 0.9562, 0.5917], ["In", 0.5056, 0.7832, 0.7366], ["O", 0.3421, 0.6854, 0.7402], ["O", 0.9805, 0.6552, 0.5326], ["In", 0.2622, 0.6525, 0.6835], ["O", 0.917, 0.0041, 0.5408], ["O", 0.2719, 0.9565, 0.6128], ["O", 0.6306, 0.1208, 0.428], ["O", 0.4554, 0.7999, 0.5321], ["O", 0.9202, 0.7088, 0.94], ["O", 0.2858, 0.2951, 0.5775], ["O", 0.933, 0.2351, 0.8194], ["Dy", 0.7963, 0.0931, 0.8425], ["O", 0.9743, 0.0055, 0.4601], ["O", 0.963, 0.0719, 0.8899], ["In", 0.9608, 0.9104, 0.9316], ["O", 0.1304, 0.1329, 0.4211], ["O", 0.8989, 0.4728, 0.7569], ["O", 0.429, 0.9604, 0.7207], ["O", 0.1398, 0.8731, 0.5347], ["O", 0.117, 0.6137, 0.9784], ["O", 0.3474, 0.6767, 0.8786], ["In", 0.302, 0.8329, 0.9134], ["In", 0.9313, 0.1646, 0.5031], ["O", 0.1217, 0.6277, 0.4251], ["O", 0.1, 0.855, 0.8897], ["In", 0.0965, 0.2923, 0.5872], ["O", 0.3948, 0.4912, 0.8008], ["O", 0.5975, 0.196, 0.6], ["O", 0.1123, 0.9973, 0.8022], ["O", 0.177, 0.8424, 0.6965], ["O", 0.8094, 0.8687, 0.6937], ["O", 0.1639, 0.7092, 0.7994], ["O", 0.4467, 0.7433, 0.9507], ["O", 0.2891, 0.9617, 0.9583], ["In", 0.6516, 0.3602, 0.5706], ["Dy", 0.4852, 0.023, 0.8351], ["O", 0.7224, 0.5123, 0.5382], ["In", 0.5383, 0.4351, 0.7639], ["In", 0.523, 0.1186, 0.7458], ["Dy", 0.2816, 0.277, 0.9311], ["O", 0.5292, 0.9537, 0.6055], ["O", 0.4829, 0.9518, 0.4604], ["In", 0.2837, 0.0015, 0.6758], ["In", 0.598, 0.3312, 0.8715], ["Dy", 0.9151, 0.4691, 0.5238], ["O", 0.8107, 0.7817, 0.4588], ["Dy", 0.9609, 0.8348, 0.5018], ["O", 0.159, 0.1431, 0.9805], ["O", 0.2884, 0.4657, 0.9549], ["O", 0.3597, 0.1738, 0.6586]]}, "structure_after_r2scan": {"lattice_angstrom": [[10.88, 0.0, 0.0], [0.0, 10.88, 0.0], [0.0, 0.0, 32.604]], "sites_fractional": [["Si", 0.0221, 0.0336, 0.4139], ["Si", 0.2376, 0.2339, 0.4146], ["Si", 0.0139, 0.5166, 0.418], ["Si", 0.2099, 0.7388, 0.4168], ["Si", 0.5247, 0.0113, 0.4188], ["Si", 0.736, 0.2177, 0.4221], ["Si", 0.519, 0.5338, 0.4263], ["Si", 0.7444, 0.7261, 0.4232], ["Si", 0.1266, 0.3781, 0.3755], ["Si", 0.38, 0.1192, 0.3762], ["Si", 0.1163, 0.8786, 0.373], ["Si", 0.3755, 0.6337, 0.3812], ["Si", 0.6236, 0.3764, 0.3844], ["Si", 0.8717, 0.1291, 0.3737], ["Si", 0.6349, 0.8696, 0.3785], ["Si", 0.8709, 0.6195, 0.3758], ["Si", 0.0004, 0.2543, 0.3335], ["Si", 0.252, 0.9994, 0.3336], ["Si", 0.9932, 0.7478, 0.3334], ["Si", 0.2547, 0.5043, 0.3356], ["Si", 0.5025, 0.2533, 0.3365], ["Si", 0.751, 0.9968, 0.3339], ["Si", 0.5011, 0.7523, 0.3359], ["Si", 0.7449, 0.4937, 0.3358], ["Si", 0.125, 0.125, 0.292], ["Si", 0.375, 0.375, 0.292], ["Si", 0.125, 0.625, 0.292], ["Si", 0.375, 0.875, 0.292], ["Si", 0.625, 0.125, 0.292], ["Si", 0.875, 0.375, 0.292], ["Si", 0.625, 0.625, 0.292], ["Si", 0.875, 0.875, 0.292], ["Si", 0.0, 0.0, 0.2503], ["Si", 0.25, 0.25, 0.2503], ["Si", 0.0, 0.5, 0.2503], ["Si", 0.25, 0.75, 0.2503], ["Si", 0.5, 0.0, 0.2503], ["Si", 0.75, 0.25, 0.2503], ["Si", 0.5, 0.5, 0.2503], ["Si", 0.75, 0.75, 0.2503], ["Si", 0.125, 0.375, 0.2086], ["Si", 0.375, 0.125, 0.2086], ["Si", 0.125, 0.875, 0.2086], ["Si", 0.375, 0.625, 0.2086], ["Si", 0.625, 0.375, 0.2086], ["Si", 0.875, 0.125, 0.2086], ["Si", 0.625, 0.875, 0.2086], ["Si", 0.875, 0.625, 0.2086], ["Si", 0.0, 0.25, 0.1668], ["Si", 0.25, 0.0, 0.1668], ["Si", 0.0, 0.75, 0.1668], ["Si", 0.25, 0.5, 0.1668], ["Si", 0.5, 0.25, 0.1668], ["Si", 0.75, 0.0, 0.1668], ["Si", 0.5, 0.75, 0.1668], ["Si", 0.75, 0.5, 0.1668], ["Si", 0.125, 0.125, 0.1251], ["Si", 0.375, 0.375, 0.1251], ["Si", 0.125, 0.625, 0.1251], ["Si", 0.375, 0.875, 0.1251], ["Si", 0.625, 0.125, 0.1251], ["Si", 0.875, 0.375, 0.1251], ["Si", 0.625, 0.625, 0.1251], ["Si", 0.875, 0.875, 0.1251], ["Si", 0.9942, 0.005, 0.0825], ["Si", 0.2559, 0.2484, 0.0832], ["Si", 0.0002, 0.497, 0.0833], ["Si", 0.245, 0.7528, 0.0812], ["Si", 0.5054, 0.9921, 0.083], ["Si", 0.7552, 0.25, 0.0815], ["Si", 0.4966, 0.4977, 0.0827], ["Si", 0.7505, 0.7533, 0.0824], ["Si", 0.1315, 0.3756, 0.0416], ["Si", 0.3869, 0.1227, 0.043], ["Si", 0.1194, 0.8881, 0.0401], ["Si", 0.3725, 0.6259, 0.0404], ["Si", 0.6205, 0.3686, 0.0412], ["Si", 0.884, 0.132, 0.0353], ["Si", 0.6283, 0.8727, 0.0368], ["Si", 0.8708, 0.6203, 0.0428], ["Si", 0.0473, 0.2374, 0.9944], ["Si", 0.2453, 0.0183, 0.0033], ["Si", 0.9903, 0.6927, 0.988], ["Si", 0.2276, 0.5205, 0.9988], ["Si", 0.5273, 0.2197, 0.9987], ["Si", 0.7394, 0.0187, 0.9965], ["Si", 0.5183, 0.7207, 0.997], ["Si", 0.7281, 0.5117, 0.0032], ["O", 0.2243, 0.0887, 0.7291], ["In", 0.3212, 0.885, 0.5046], ["Dy", 0.4151, 0.1134, 0.5941], ["O", 0.4606, 0.5042, 0.4714], ["Dy", 0.3265, 0.379, 0.5121], ["Dy", 0.4456, 0.5523, 0.9194], ["O", 0.8239, 0.2354, 0.5524], ["O", 0.0362, 0.7696, 0.6195], ["O", 0.5765, 0.4148, 0.6322], ["Dy", 0.804, 0.9188, 0.7596], ["In", 0.8495, 0.414, 0.8167], ["O", 0.8309, 0.0036, 0.6267], ["O", 0.6187, 0.6083, 0.9839], ["O", 0.3976, 0.0401, 0.5323], ["O", 0.9456, 0.7435, 0.7605], ["O", 0.8286, 0.3584, 0.8811], ["O", 0.6622, 0.3721, 0.8097], ["O", 0.6316, 0.6325, 0.4404], ["O", 0.496, 0.2911, 0.7242], ["In", 0.9908, 0.2632, 0.8888], ["Dy", 0.2494, 0.8939, 0.7613], ["O", 0.6334, 0.1206, 0.9845], ["In", 0.7907, 0.6313, 0.7397], ["Dy", 0.3839, 0.4744, 0.6046], ["O", 0.0361, 0.8374, 0.9975], ["O", 0.6183, 0.5519, 0.72], ["O", 0.0638, 0.2847, 0.6984], ["O", 0.1779, 0.2337, 0.8698], ["In", 0.618, 0.2598, 0.6658], ["O", 0.2073, 0.8146, 0.4604], ["In", 0.1483, 0.0323, 0.8624], ["O", 0.6593, 0.0975, 0.6977], ["O", 0.0888, 0.5868, 0.6996], ["O", 0.4992, 0.4073, 0.5469], ["Dy", 0.6476, 0.5918, 0.652], ["O", 0.0652, 0.2882, 0.5232], ["In", 0.4316, 0.7929, 0.5993], ["O", 0.6218, 0.5091, 0.8938], ["O", 0.5438, 0.7592, 0.6683], ["O", 0.8073, 0.4602, 0.9655], ["Dy", 0.9821, 0.7632, 0.683], ["O", 0.2663, 0.5329, 0.5495], ["O", 0.4601, 0.2681, 0.9577], ["In", 0.5767, 0.9614, 0.5195], ["Dy", 0.5679, 0.5911, 0.5255], ["O", 0.9121, 0.5863, 0.8463], ["O", 0.331, 0.9975, 0.8802], ["Dy", 0.919, 0.1417, 0.6702], ["O", 0.6562, 0.04, 0.7905], ["O", 0.2928, 0.6698, 0.6195], ["O", 0.4103, 0.1643, 0.8017], ["O", 0.8118, 0.2433, 0.4635], ["O", 0.6232, 0.1427, 0.8703], ["O", 0.068, 0.1312, 0.6216], ["O", 0.3118, 0.461, 0.67], ["In", 0.3541, 0.6709, 0.8146], ["In", 0.7647, 0.0553, 0.5691], ["O", 0.0526, 0.3028, 0.9485], ["Dy", 0.9931, 0.7655, 0.8284], ["O", 0.0332, 0.4499, 0.6013], ["O", 0.3996, 0.3614, 0.8811], ["O", 0.9576, 0.4697, 0.4601], ["O", 0.1873, 0.3525, 0.7731], ["Dy", 0.2786, 0.2897, 0.7023], ["Dy", 0.8126, 0.549, 0.9074], ["O", 0.8595, 0.9135, 0.8264], ["O", 0.4085, 0.8531, 0.8039], ["O", 0.8436, 0.5997, 0.675], ["Dy", 0.0946, 0.541, 0.7633], ["In", 0.1347, 0.6533, 0.5755], ["O", 0.9287, 0.0616, 0.7318], ["O", 0.8127, 0.3085, 0.6623], ["O", 0.536, 0.6257, 0.5934], ["Dy", 0.0648, 0.1679, 0.7633], ["O", 0.7982, 0.9605, 0.9551], ["In", 0.3108, 0.3214, 0.8228], ["O", 0.2957, 0.2889, 0.4552], ["Dy", 0.6636, 0.9364, 0.6581], ["Dy", 0.9687, 0.4406, 0.6654], ["O", 0.6714, 0.7581, 0.7687], ["Dy", 0.0795, 0.9452, 0.592], ["In", 0.5184, 0.7677, 0.7328], ["O", 0.3479, 0.6865, 0.7409], ["O", 0.9948, 0.6472, 0.532], ["In", 0.2681, 0.6502, 0.6827], ["O", 0.9446, 0.9882, 0.5406], ["O", 0.2874, 0.9514, 0.6142], ["O", 0.6256, 0.1169, 0.4327], ["O", 0.4726, 0.7869, 0.5312], ["O", 0.9214, 0.7091, 0.9435], ["O", 0.3013, 0.2873, 0.5784], ["O", 0.9359, 0.2332, 0.8179], ["Dy", 0.7988, 0.0948, 0.8415], ["O", 0.9728, 0.0002, 0.4598], ["O", 0.9666, 0.0713, 0.8911], ["In", 0.9617, 0.908, 0.9314], ["O", 0.1294, 0.1334, 0.4255], ["O", 0.9028, 0.4802, 0.7596], ["O", 0.4366, 0.9495, 0.7229], ["O", 0.1666, 0.84, 0.5421], ["O", 0.1179, 0.6146, 0.9829], ["O", 0.3497, 0.6773, 0.8793], ["In", 0.3042, 0.8336, 0.9139], ["In", 0.9385, 0.1548, 0.5016], ["O", 0.1129, 0.6283, 0.4283], ["O", 0.1039, 0.8538, 0.8909], ["In", 0.1106, 0.2801, 0.5851], ["O", 0.4048, 0.4882, 0.8027], ["O", 0.6126, 0.1804, 0.6028], ["O", 0.12, 0.9938, 0.8019], ["O", 0.1825, 0.838, 0.6973], ["O", 0.7973, 0.8385, 0.6966], ["O", 0.1668, 0.6971, 0.8004], ["O", 0.4532, 0.7393, 0.9517], ["O", 0.2898, 0.9408, 0.9646], ["In", 0.6677, 0.3419, 0.5716], ["Dy", 0.4869, 0.0201, 0.8377], ["O", 0.7407, 0.5002, 0.5439], ["In", 0.5454, 0.4357, 0.7633], ["In", 0.5274, 0.1106, 0.7468], ["Dy", 0.281, 0.2765, 0.9311], ["O", 0.5446, 0.943, 0.6041], ["O", 0.4776, 0.9412, 0.4602], ["In", 0.2938, 0.9956, 0.6763], ["In", 0.5977, 0.3304, 0.8708], ["Dy", 0.9309, 0.4609, 0.5251], ["O", 0.8226, 0.7715, 0.4621], ["Dy", 0.9977, 0.8194, 0.4955], ["O", 0.1619, 0.1357, 0.983], ["O", 0.2888, 0.4658, 0.9562], ["O", 0.3783, 0.1666, 0.6604]]}, "definitions": "The barrier for holes is the channel's valence edge less the insulator's, and that for electrons is the insulator's conduction edge less the channel's. By our own rule, the glass's valence edge passes over one filled level for every 20 anions, which in oxides usually puts it 0.2 to 0.7 eV under the highest, and with nitrogen can put it further. Its conduction edge passes over up to as many empty levels that are spread over fewer than ten atoms.", "run_times": ["r²SCAN and HSE06 on the channel's crystal in our DFT code (8 atoms): 26 s on 16 vCPUs (Intel Xeon).", "melt, quench and vibrations of the glass with PET-MAD, 6 runs (105 atoms): 1,313 to 1,738 s each on 4 vCPUs (AMD EPYC, Intel Xeon).", "r²SCAN relaxation of the glass in our DFT code, 6 runs (105 atoms): 130 to 475 s each on 16 vCPUs (AMD EPYC, Intel Xeon).", "levels of the glass in our DFT code, once with HSE06 and twice with dielectric-dependent PBE0, 6 runs (105 atoms): 298 to 578 s each on 16 vCPUs (AMD EPYC, Intel Xeon).", "melt and quench of the insulator on the channel with PET-MAD, 10 runs (219 atoms): 497 to 1,605 s each on 16 vCPUs (AMD EPYC, Intel Xeon).", "r²SCAN relaxation of the stack in our DFT code, 10 runs (219 atoms): 129 to 416 s each on 16 vCPUs (AMD EPYC, Intel Xeon)."]}